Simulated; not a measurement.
{"formula": "NaLi2Ru6O12", "space_group": "P-6", "property": "a calculation that gave no result", "of": {"calculation": "magnetocrystalline anisotropy", "settings": {"functional": "r2SCAN", "self-consistent": false}}, "method": {"name": "magnetocrystalline anisotropy, for the crystal as relaxed in r²SCAN", "program": "dft"}, "notes": ["The remaining notes are on the crystal's structure and ground state.", "Without a U, r²SCAN can turn an insulating oxide or halide with moments into a metal.", "r²SCAN can give a metal moments that are too large, or that the real one lacks, and can choose the wrong order."], "caution": "The crystal's structure or ground state is in some doubt; see the notes after the results.", "structure": {"cell": {"a": 9.425, "c": 2.743}, "sites": [["Na", "1a", 0, 0, 0], ["Li", "1c", "1/3", "2/3", 0], ["Li", "1f", "2/3", "1/3", 0.5], ["Ru", "3j", 0.0151, 0.3535, 0], ["Ru", "3k", 0.3608, 0.346, 0.5], ["O", "3j", 0.1112, 0.8061, 0], ["O", "3j", 0.5463, 0.4122, 0], ["O", "3k", 0.1323, 0.5382, 0.5], ["O", "3k", 0.2804, 0.103, 0.5]], "relaxed_in": "r²SCAN", "starting_structure": "a calculated one from the Materials Project"}, "ground_state": {"method": "r²SCAN", "program": "dft", "energy_above_hull_meV_per_atom": 46, "magnetic_order": "ferrimagnetic"}, "notes_on_the_results": {"notes": ["The anisotropy is not settled, since the spins' response to spin–orbit coupling could not be solved.", "The remaining notes are on the crystal's structure and ground state.", "The crystal's relaxation moved far from the starting structure.", "The crystal's relaxation began in space group P-3 with 21 atoms in the primitive cell, and didn't keep that symmetry.", "Another structure of this formula, one from the Materials Project in space group P-1, lies 33 meV per atom below the crystal.", "The ground state leaves out spin–orbit coupling, which is strong on Ru, and can change or remove the moments, and with them the order and any gap."]}, "run_times": {"this_calculation": ["r²SCAN single point with force-theorem magnetic anisotropy, stopped by an error (21 atoms, 216 k-points, spin-polarised): 5.1 min on 16 vCPUs (AMD EPYC)."]}}